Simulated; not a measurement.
{"formula": "Ag10Si3S11", "space_group": "P-1", "property": "point defect", "of": {"defect": "interstitial H"}, "method": {"name": "HSE06 supercell at one k-point, with the atoms held where r²SCAN left them after a search in PBEsol, and corrected for its size", "program": "VASP 6.6.1, with our DFT code for the band gap and the permittivities, and pydefect 0.10.1 for the correction", "known_error": "Hydrogen's levels were 0.09 eV from measured ones on average in eight semiconductors."}, "notes": ["Charges from +1 to −1 were calculated, in a supercell of 96 atoms whose images lie 12.8 Å apart. There, at one mean-value k-point, away from Γ, VASP relaxed twelve defect structures with PBEsol, and then, with r²SCAN, the best at each charge that the defect held. A relaxation stops, often at its first step in the second functional, once it is predicted to gain under 4 meV more in the first or 8 meV in the second, and that gain is counted. One that runs out of steps may have up to 50 meV left. The size correction (after Kumagai and Oba) uses a static permittivity of 11.3 to 14.7 by axis.", "Only its likeliest places were calculated, so a lower one may have been missed. Only the nearest neighbours are listed, so longer bonds may be left out.", "The remaining notes are on the crystal's structure and ground state.", "r²SCAN puts Cu's and Ag's filled d levels too high, so such a compound's gap is typically 0.6 to 1.1 eV too narrow, and can close."], "caution": "The crystal's structure or ground state is in some doubt; see the notes after the results.", "values": {"host_band_gap_eV": 2.01, "stable_charges": [1, -1], "transition_levels": [{"charges": "+1/-1", "above_valence_band_eV": 1.28, "below_conduction_band_eV": 0.73}]}, "structure": {"cell": {"a": 6.433, "b": 12.389, "c": 13.569, "alpha": 68.7, "beta": 80.06, "gamma": 79.15}, "sites": [["Ag", "2i", 0.0087, 0.2668, 0.3129], ["Ag", "2i", 0.0588, 0.687, 0.4706], ["Ag", "2i", 0.1143, 0.9625, 0.6534], ["Ag", "2i", 0.2051, 0.5852, 0.0357], ["Ag", "2i", 0.2349, 0.4007, 0.8316], ["Ag", "2i", 0.2864, 0.8375, 0.1225], ["Ag", "2i", 0.2851, 0.3615, 0.6297], ["Ag", "2i", 0.3278, 0.0234, 0.9009], ["Ag", "2i", 0.3916, 0.9674, 0.2989], ["Ag", "2i", 0.3367, 0.7308, 0.8108], ["Si", "2i", 0.1938, 0.1793, 0.0639], ["Si", "2i", 0.3024, 0.5137, 0.3021], ["Si", "2i", 0.4845, 0.2094, 0.4604], ["S", "2i", 0.0168, 0.5258, 0.6647], ["S", "2i", 0.0312, 0.3285, 0.1049], ["S", "2i", 0.1053, 0.0175, 0.1782], ["S", "2i", 0.1111, 0.2021, 0.911], ["S", "2i", 0.1945, 0.8639, 0.5141], ["S", "2i", 0.285, 0.1564, 0.609], ["S", "2i", 0.3232, 0.6796, 0.3084], ["S", "2i", 0.3954, 0.1718, 0.3365], ["S", "2i", 0.4704, 0.4962, 0.1577], ["S", "2i", 0.4705, 0.8186, 0.9456], ["S", "2i", 0.4819, 0.3963, 0.4295]], "relaxed_in": "r²SCAN", "starting_structure": "a calculated one from the Materials Project"}, "ground_state": {"method": "r²SCAN", "program": "our DFT code", "energy_above_hull_meV_per_atom": 0, "magnetic_order": "none"}, "notes_on_the_results": {"notes": ["VASP then ran HSE06 on three of the defect's structures and on the perfect cell, with the atoms held. Those are the states that were stable in r²SCAN or might become so, and the hybrid hasn't tested any other charge. The valence-band top is the perfect cell's highest level, moved by r²SCAN's step from its k-point to the true top, and the gap of 2.0 eV is HSE06's by our DFT code.", "As the Fermi level rises through the gap, the defect's charge goes from +1 to −1. (+1/−1) lies 1.28 eV above the valence-band top and 0.73 eV below the conduction-band bottom. It takes more than one electron at once (negative U), and there the charge 0 lies 0.70 eV higher by a hydrogen-like estimate.", "Counting from the valence-band top, the study from r²SCAN's energies, in the same gap, has (+1/−1) at 1.23 eV.", "At a charge of +1, it has 1 S at 1.35 Å, and 2 Ag atoms have moved 1.0 to 1.1 Å away from it. At a charge of −1, it has 1 Si at 1.48 Å, and one Si atom has moved 1.0 Å towards it.", "The remaining notes are on the crystal's structure and ground state.", "The crystal's relaxation moved far from the starting structure."]}, "run_times": {"this_property": ["Our DFT code, r²SCAN single point (48 atoms, 12 k-points): 7 s on 16 vCPUs (AMD EPYC).", "Our DFT code, HSE06 single point with band energies (48 atoms, 6 k-points, bands at 1 k-point): 4.8 min on 32 vCPUs (Intel Xeon).", "Our DFT code, r²SCAN single point with band energies (48 atoms, 30 k-points, bands at 4 k-points): 61 s on 16 vCPUs (Intel Xeon).", "Our DFT code, r²SCAN DFPT Γ-point phonons, permittivity and Born charges with their ground state (48 atoms, 24 k-points, further k-points of its own for the field's response): 38 min on 16 vCPUs (Intel Xeon).", "Our DFT code, r²SCAN DFPT Γ-point phonons with their ground state (48 atoms, 72 k-points): 70 min on 16 vCPUs (Intel Xeon).", "pydefect, finite-size charge corrections, 14 runs: 2 to 4 s each on 4 vCPUs, summing to 38 s.", "Its runs, timed or not, include those on the perfect crystal, and the semilocal search for the defect's structures."]}}